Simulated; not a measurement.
{"property": "XPS core-level shifts at a defect", "host": "diamond", "formula": "C", "space_group": "Fd-3m", "defect": "Al on a site of C next to a vacancy of C", "symbol": "Al_C–v_C(+1)", "charge": 1, "method": "Every value is calculated by DFT, and not measured, in the plane-wave PAW program VASP 6.6.1. The cell has 216 sites, on a lattice from r²SCAN in our DFT code, with one mean-value k-point, a cutoff of 410 eV and the PAW files Al_GW and C. The start is the lowest state of this charge in an earlier search of many sites, shapes and spins, in r²SCAN and HSE06. Its relaxation is in the meta-GGA r²SCAN, as a closed shell. That state's bonds, charges and core levels are used to choose at most three atoms, within 5.5 Å of the defect. On that structure, r²SCAN, the screened hybrid HSE06 and the GGA PBEsol give each one's binding energy as the difference of two total energies (ΔSCF), without and with a whole core hole. Its electron leaves the cell, the valence electrons relax, and the atoms and the other core electrons are held. The hole has no spin, and there is no spin–orbit coupling. Such an energy holds a constant of the PAW file, so only its shift is given, from a reference in the same supercell. Our own code aligns each cell with the perfect one by its far atoms' core levels, and takes out the potential of a charged defect's images, as Kumagai and Oba's point charges (Phys. Rev. B 89, 195205) in the crystal's calculated static permittivity. The warm-ups start from neutral atoms' density, which in a charged cell draws a harmless warning from VASP's mixer (BRMIX).", "definitions": "A positive shift is to a higher binding energy. It's that between two peaks of one sample, with one Fermi level, in the limit of few defects. A defect that moves the Fermi level also moves all the peaks together, which isn't counted. A charged defect's own potential is counted, with no screening by free carriers or by a nearby defect of the other sign. The initial-state part is from the Kohn–Sham core level in the ground state, and the screening part is the rest, which is negative where the electrons screen the hole better than at the reference. The final state is the one that an SCF with a closed shell reached, and there are no satellites, widths or intensities. Few atoms lie beside a dilute defect, so a shift doesn't show that its peak could be seen. A small v is a vacancy.", "lab_check": "This method missed its lab check, whose mark was a mean miss of 25%. On 36 shifts of a host's atom with one or two known bonds changed, r²SCAN's mean miss was 0.63 eV, or 56% of the measured shifts' mean size (59% in HSE06 and 52% in PBEsol). Of the 34 that were measured at 0.3 eV or more, it gave 33 the right sign and 1 almost no shift, but it gave the smaller shift of Si–H in silicon the wrong sign. All are lines of O, C, Si, Ge or As, so no metal's line was checked, and none was measured at a lone defect in a bulk crystal. They are of the same bond at a surface, at an interface or in a film, where its strain, screening and charge differ. Our shift was too large in 13 of the 14 where our defect was charged (mostly O–H), and too small in 15 of the 22 where it was neutral. On 6 shifts between two forms of a guest, mostly in heavily doped or implanted samples, r²SCAN's mean miss was 2.55 eV (89%), with every sign right. Most of that miss is from two shifts in SiO₂ between forms of opposite charge, which it made about 2.5 times too large.", "known_error": "In our tests in r²SCAN, a cell about twice as large moved 35 shifts at 16 charged defects by a mean 0.02 eV (1.5% of their mean size) and at most 0.08, and 12 shifts at 6 neutral ones by a mean 0.04 eV (6%) and at most 0.15, at a deep defect in silicon. A cutoff of 600 eV with harder PAW files for the light elements moved 20 shifts by a mean 0.01 eV (0.7%). Like atoms' core levels in the perfect cells differ by up to 0.04 eV, and mostly by under 0.01, so a shift of under 0.1 eV means little. Searching 61 defects again, with three times the random moves, found a lower state at 7 of their 183 stable charges (4%).", "notes": ["With one k-point, atoms that should be alike beside a deep defect in silicon can differ in their places and shifts, and the most shifted of them is the one given. This host has shown the same error.", "In our tests on a few gas molecules, the frozen core of this PAW file for Al put two Al 2p shifts a mean 0.15 eV (12%) off all-electron ΔSCF's in PySCF."], "lines": [{"line": "Al 2p", "atom": "Al1", "which": "the defect's own Al", "neighbours_in_r²SCAN": "6 C at 2.03 to 2.04 Å", "against": "the line of Al_C(-1) in the same crystal", "no_value": {"r²SCAN": "With the core hole, the far atoms feel about half of the usual charge or less, by a rough test of ours. So unless a filled defect level is only polarised, the valence band may have given the defect much of an electron, leaving a hole spread over the cell, whose energy this cell can't give."}}, {"line": "C 1s", "atom": "C5", "which": "the C whose bonds the defect changes most, or one of several such, which is on or near a site of its own, 2.0 Å from the nearest part of the defect", "neighbours_in_r²SCAN": "3 C at 1.51 Å and 1 Al at 2.03 Å", "against": "the line of C in the perfect crystal", "no_value": {"r²SCAN": "With the core hole, the far atoms feel about half of the usual charge or less, by a rough test of ours. So unless a filled defect level is only polarised, the valence band may have given the defect much of an electron, leaving a hole spread over the cell, whose energy this cell can't give."}}, {"line": "C 1s", "atom": "C12", "which": "of the C at and around the defect, the one with the largest initial-state shift, which is on or near a site of its own, 2.7 Å from the nearest part of the defect", "neighbours_in_r²SCAN": "4 C at 1.51 to 1.55 Å", "against": "the line of C in the perfect crystal", "note": "With the hole the far atoms feel only part of the charge that they do of a hole in the perfect crystal (56% in r²SCAN, 55% in HSE06 and 62% in PBEsol). So some charge may have fallen towards that hole, or another final state may lie close by, and this shift is less sure.", "shift_eV": {"r²SCAN": 0.53, "HSE06": 0.58, "PBEsol": 0.54}, "agreement_between_methods": "The three methods agree on the sign. They span 0.05 eV, or 9% of their mean size.", "parts_in_r²SCAN_eV": {"initial_state": 0.67, "screening": -0.14}, "alignment_and_images_included_in_r²SCAN_eV": 0.49, "reference_sites_in_r²SCAN": [{"neighbours": "4 C at 1.54 Å"}]}], "structure_in_r²SCAN": {"shape": "One Al lies about midway between a 4-fold site of C and a 4-fold site of C, both empty, with 6 C at 2.03 to 2.04 Å.", "largest_force_eV_per_Å": 0.02, "triplet_above_the_closed_shell_at_this_structure_and_k_point_eV": 0.43, "nearest_and_most_shifted_atoms": {"columns": "atom, x, y and z (Å from the defect's middle), and initial-state shift (eV; Al 2p and C 1s) from its own site in the perfect crystal, or for one of the defect's own atoms from its reference", "rows": ["Al1 0.000 0.000 0.000 +3.98", "C2 -1.384 0.544 1.385 +0.12", "C3 -1.387 -1.384 -0.543 -0.03", "C4 0.544 -1.384 1.388 -0.02", "C5 1.387 -0.543 -1.386 +0.13", "C6 -0.542 1.386 -1.389 -0.02", "C7 1.389 1.386 0.542 -0.03", "C8 -0.444 -2.242 -1.361 +0.65", "C9 -2.242 1.362 0.441 +0.67", "C10 -0.441 1.361 2.243 +0.67", "C11 1.362 -2.242 0.445 +0.65", "C12 0.443 -1.360 -2.243 +0.67", "C13 0.446 2.243 1.360 +0.65", "C14 -1.360 2.243 -0.446 +0.65", "C15 2.244 -1.360 -0.442 +0.67", "C16 -2.244 -0.443 -1.361 +0.66", "C17 -1.360 0.444 -2.245 +0.66", "C18 1.362 -0.443 2.245 +0.66", "C19 2.246 0.444 1.361 +0.66"]}, "references": {"Al_C(-1)": "One Al lies on a 4-fold site of C, with 4 C at 1.77 Å."}, "primitive_cell_Å": ["0.0000 1.7799 -1.7799", "-1.7799 -1.7799 0.0000", "0.0000 1.7799 1.7799"], "supercell_matrix": [[-3, 0, 3], [-3, 0, -3], [-3, -6, -3]], "nearest_image_Å": 10.7}, "run_times": ["r²SCAN relaxation in VASP, with core levels and a triplet's single point, 2 runs (215 to 216 atoms): 239 to 411 s each on 16 vCPUs (AMD EPYC).", "r²SCAN relaxation of the perfect cell in VASP, with core levels and Bader charges (216 atoms): 156 s on 16 vCPUs (AMD EPYC).", "r²SCAN single point in VASP, and its Bader charges in critic2 (216 atoms): 141 s on 16 vCPUs (AMD EPYC).", "r²SCAN single points without a core hole and with each, in VASP, from a semilocal warm-up, 3 runs (215 to 216 atoms): 201 to 331 s each on 16 vCPUs (AMD EPYC, Intel Xeon).", "HSE06 single point without a core hole, in VASP, from a semilocal warm-up, 2 runs (215 to 216 atoms): 357 to 385 s each on 16 vCPUs (AMD EPYC).", "HSE06 single point with a core hole, in VASP, from a semilocal warm-up, 2 runs (215 to 216 atoms): 319 to 409 s each on 16 vCPUs (AMD EPYC, Intel Xeon).", "PBEsol single points without a core hole and with each, in VASP, from a semilocal warm-up, 2 runs (215 to 216 atoms): 156 to 220 s each on 16 vCPUs (AMD EPYC).", "PBEsol single point without a core hole, in VASP, from a semilocal warm-up (216 atoms): 80 s on 16 vCPUs (AMD EPYC)."]}